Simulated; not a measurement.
{"material": "amorphous Sc₀.₉Mg₀.₁O₁.₄₅ on InP", "family": "amorphous insulators on silicon, germanium and other cubic channels", "design": {"channel": "InP", "host": "Sc", "guest": "Mg", "share": 0.1, "nitrogen": 0}, "what": "one periodic stack of amorphous Sc₀.₉Mg₀.₁O₁.₄₅ and InP(001), with two interfaces", "formula": "In48Mg6Sc54O99P40", "method": "A stack is periodic, with two abrupt interfaces on InP(001), and has no native oxide, interlayer, hydrogen or fixed charge. Both of the channel's faces end in In. The insulator has just enough extra anions to take the electrons of the faces' cut bonds. The insulator was melted and quenched between the faces by the learned potential PET-MAD, with every mass set to 25 u, under restraints that keep the channel whole, its back bonds free of anions, the anions apart and the film unpolarised. Then r²SCAN relaxed it for up to about eight steps at one k-point, with the channel's inner planes held, and lined up the two sides by the potentials at their atoms. The insulator's edges are medians over 6 cells of the glass alone, which PET-MAD quenched and r²SCAN relaxed. They are from PBE0 with 1/ε∞ of exact exchange, in one snapshot of PET-MAD's zero-point and 300 K vibrations. The channel's edges are HSE06's at r²SCAN's lattice, with the valence edge raised as spin–orbit coupling raises r²SCAN's. The code is our DFT code, but for the channel's lattice and spin–orbit shift and the glass's ε∞, which are VASP's.", "check_against_measurements": {"summary": "This method failed its check, against internal photoemission from one group on 12 channels and photoemission from seven groups on silicon. Between channels, a change in the insulator's conduction edge over the channel's valence edge was 0.68 eV off (root mean square), where 0.5 was allowed and predicting no change gives 0.70. A change of insulator was 0.69 eV off for electrons, against 0.64, and 0.87 for holes, against 0.92. Without silica, both were about twice as far off as predicting no change. Against internal photoemission, the conduction edges of insulators other than silica lay 0.5 eV too low on silicon, on average, and 0.5 eV too high on germanium. Barriers for holes were 0.7 eV too high on average, and Al₂O₃'s and HfO₂'s on silicon 0.9 to 2.3 eV too high. Nine of the alloy channels weren't compared, SiGe among them. The channel's gap, which the barrier for electrons subtracts, is unchecked, as are the density, the permittivity and the bonds.", "properties": {}}, "caveats": ["The potential feels no long-range field, and it sets where the ions near the interface end up, and so the interface's dipole. Melting eight pairs again in r²SCAN moved their mean barriers by up to 0.7 eV, and the standard errors leave that out.", "A stack has a gap if r²SCAN gives it over 0.3 eV at its one k-point. The others are averaged in, and the mean is unsound if they are the majority.", "By our own rule, a cell is partly crystallised if its cations' strongest Bragg peak is over half a perfect crystal's. Glassy ones have 0.15 to 0.4 of it, and some lie between.", "The hybrid's gaps of these glasses can miss those of real films by about 2 eV either way. Silica's is 9.9 eV against a measured 8.9 (Afanas'ev and Stesmans, 2000)."], "this_stack": {"electron_barrier_ev": 2.747, "hole_barrier_ev": 1.888, "r2scan_gap_at_one_k_point_ev": 1.679}, "mean_of_all_stacks": {"electron_barrier_ev": 2.649, "hole_barrier_ev": 1.986, "percent_with_a_gap": 100.0}, "partly_crystallised": false, "strongest_bragg_peak_of_the_cations": 0.263, "mean_atom_of_the_channel_faces": {"bonds_to_insulator_anions": 2.188, "bonds_to_insulator_cations": 0.438, "bonds_along_the_face": 0.0, "share_with_under_four_bonds": 0.0}, "largest_force_left_ev_angstrom": 0.534, "quench_ps": 13.8, "structure_from_learned_potential": {"lattice_angstrom": [[11.81, 0.0, 0.0], [0.0, 11.81, 0.0], [0.0, 0.0, 33.267]], "sites_fractional": [["In", 0.0145, 0.0206, 0.4409], ["In", 0.2379, 0.2357, 0.443], ["In", 0.9729, 0.4908, 0.4457], ["In", 0.2818, 0.7582, 0.4448], ["In", 0.4856, 0.9787, 0.4497], ["In", 0.7731, 0.2591, 0.4415], ["In", 0.5155, 0.4958, 0.4513], ["In", 0.7202, 0.7174, 0.4463], ["P", 0.1243, 0.3826, 0.4028], ["P", 0.3794, 0.119, 0.4024], ["P", 0.1344, 0.8759, 0.4027], ["P", 0.3945, 0.6237, 0.4007], ["P", 0.6279, 0.373, 0.4006], ["P", 0.8832, 0.1293, 0.3953], ["P", 0.6246, 0.8733, 0.4024], ["P", 0.8695, 0.6282, 0.4005], ["In", 0.008, 0.258, 0.354], ["In", 0.2513, 0.0001, 0.3554], ["In", 0.0042, 0.7543, 0.3568], ["In", 0.2555, 0.5059, 0.3574], ["In", 0.5009, 0.2492, 0.3562], ["In", 0.7496, 0.9995, 0.3558], ["In", 0.5028, 0.7527, 0.3544], ["In", 0.7479, 0.4992, 0.3548], ["P", 0.125, 0.125, 0.3106], ["P", 0.375, 0.375, 0.3106], ["P", 0.125, 0.625, 0.3106], ["P", 0.375, 0.875, 0.3106], ["P", 0.625, 0.125, 0.3106], ["P", 0.875, 0.375, 0.3106], ["P", 0.625, 0.625, 0.3106], ["P", 0.875, 0.875, 0.3106], ["In", 0.0, 0.0, 0.2662], ["In", 0.25, 0.25, 0.2662], ["In", 0.0, 0.5, 0.2662], ["In", 0.25, 0.75, 0.2662], ["In", 0.5, 0.0, 0.2662], ["In", 0.75, 0.25, 0.2662], ["In", 0.5, 0.5, 0.2662], ["In", 0.75, 0.75, 0.2662], ["P", 0.125, 0.375, 0.2219], ["P", 0.375, 0.125, 0.2219], ["P", 0.125, 0.875, 0.2219], ["P", 0.375, 0.625, 0.2219], ["P", 0.625, 0.375, 0.2219], ["P", 0.875, 0.125, 0.2219], ["P", 0.625, 0.875, 0.2219], ["P", 0.875, 0.625, 0.2219], ["In", 0.0, 0.25, 0.1775], ["In", 0.25, 0.0, 0.1775], ["In", 0.0, 0.75, 0.1775], ["In", 0.25, 0.5, 0.1775], ["In", 0.5, 0.25, 0.1775], ["In", 0.75, 0.0, 0.1775], ["In", 0.5, 0.75, 0.1775], ["In", 0.75, 0.5, 0.1775], ["P", 0.125, 0.125, 0.1331], ["P", 0.375, 0.375, 0.1331], ["P", 0.125, 0.625, 0.1331], ["P", 0.375, 0.875, 0.1331], ["P", 0.625, 0.125, 0.1331], ["P", 0.875, 0.375, 0.1331], ["P", 0.625, 0.625, 0.1331], ["P", 0.875, 0.875, 0.1331], ["In", 0.0009, 0.001, 0.0878], ["In", 0.249, 0.2488, 0.0841], ["In", 0.0053, 0.494, 0.0882], ["In", 0.2522, 0.7481, 0.0896], ["In", 0.4957, 0.0041, 0.0865], ["In", 0.7515, 0.2503, 0.0909], ["In", 0.4972, 0.5025, 0.0894], ["In", 0.7509, 0.7515, 0.0872], ["P", 0.1087, 0.3635, 0.0359], ["P", 0.3824, 0.1341, 0.0354], ["P", 0.1442, 0.8862, 0.0444], ["P", 0.3607, 0.6117, 0.0431], ["P", 0.6415, 0.3916, 0.0496], ["P", 0.8694, 0.1262, 0.0456], ["P", 0.6188, 0.8731, 0.042], ["P", 0.8951, 0.6333, 0.0448], ["In", 0.9467, 0.2606, 0.9917], ["In", 0.2714, 0.9863, 0.9904], ["In", 0.0416, 0.7431, 0.0031], ["In", 0.2235, 0.5, 0.9935], ["In", 0.5397, 0.2635, 0.0023], ["In", 0.7287, 0.0214, 0.0004], ["In", 0.4774, 0.7503, 0.0032], ["In", 0.7771, 0.5025, 0.0023], ["O", 0.0177, 0.4717, 0.9036], ["O", 0.39, 0.8575, 0.4806], ["O", 0.9984, 0.5515, 0.5026], ["Sc", 0.748, 0.9764, 0.5039], ["O", 0.7901, 0.3658, 0.5644], ["O", 0.1273, 0.2848, 0.8539], ["O", 0.1088, 0.1406, 0.471], ["Sc", 0.0967, 0.9638, 0.6877], ["O", 0.6564, 0.1618, 0.9714], ["Sc", 0.5645, 0.4221, 0.8516], ["O", 0.1279, 0.0425, 0.5551], ["O", 0.6514, 0.1896, 0.567], ["O", 0.6779, 0.0997, 0.8872], ["Sc", 0.5624, 0.9036, 0.7121], ["Sc", 0.9694, 0.8908, 0.8455], ["Sc", 0.1964, 0.7198, 0.8342], ["O", 0.948, 0.5029, 0.8281], ["O", 0.6941, 0.5345, 0.7103], ["Sc", 0.7543, 0.8069, 0.7774], ["O", 0.7173, 0.806, 0.4996], ["O", 0.4823, 0.9667, 0.8772], ["Sc", 0.8559, 0.4826, 0.8815], ["Sc", 0.9093, 0.1774, 0.6735], ["Sc", 0.175, 0.7916, 0.5943], ["Sc", 0.6788, 0.6798, 0.5435], ["Sc", 0.6108, 0.3568, 0.5973], ["O", 0.6766, 0.9091, 0.8187], ["Sc", 0.7187, 0.2374, 0.9169], ["Sc", 0.4025, 0.3457, 0.9134], ["O", 0.1958, 0.4101, 0.6389], ["O", 0.5531, 0.6429, 0.6463], ["O", 0.4063, 0.3371, 0.8373], ["O", 0.1636, 0.9976, 0.9425], ["O", 0.3131, 0.6551, 0.628], ["Sc", 0.191, 0.0844, 0.6091], ["O", 0.9413, 0.5423, 0.7255], ["O", 0.2085, 0.2429, 0.5851], ["Sc", 0.4789, 0.2982, 0.7769], ["Sc", 0.8326, 0.915, 0.6954], ["Sc", 0.0686, 0.3132, 0.6168], ["O", 0.5613, 0.1747, 0.8095], ["O", 0.883, 0.8773, 0.6359], ["Sc", 0.3102, 0.0393, 0.7696], ["Sc", 0.8428, 0.4814, 0.6075], ["O", 0.29, 0.4542, 0.9384], ["O", 0.9186, 0.8094, 0.7965], ["Sc", 0.6122, 0.5836, 0.7594], ["O", 0.3627, 0.4836, 0.4839], ["Sc", 0.9645, 0.4011, 0.5327], ["Sc", 0.7, 0.6926, 0.679], ["O", 0.3576, 0.0876, 0.6252], ["Sc", 0.4773, 0.8326, 0.9157], ["O", 0.566, 0.2869, 0.8926], ["Sc", 0.7303, 0.9384, 0.6116], ["O", 0.1742, 0.6452, 0.5579], ["Sc", 0.4601, 0.8707, 0.5401], ["O", 0.8269, 0.6022, 0.564], ["O", 0.1419, 0.6357, 0.9655], ["O", 0.7073, 0.4213, 0.6432], ["Sc", 0.9794, 0.9725, 0.9329], ["O", 0.9482, 0.0354, 0.7034], ["O", 0.727, 0.9499, 0.7431], ["Sc", 0.4139, 0.6782, 0.6777], ["Sc", 0.9728, 0.6746, 0.6876], ["O", 0.7546, 0.6368, 0.788], ["Sc", 0.9907, 0.2103, 0.8847], ["O", 0.5699, 0.2272, 0.6414], ["Sc", 0.2827, 0.2272, 0.835], ["O", 0.5684, 0.447, 0.7937], ["Sc", 0.3348, 0.6025, 0.9076], ["Mg", 0.0563, 0.6968, 0.5185], ["Sc", 0.4623, 0.5862, 0.5918], ["O", 0.798, 0.1156, 0.6344], ["O", 0.4582, 0.5055, 0.8885], ["O", 0.5542, 0.0103, 0.508], ["O", 0.4031, 0.8832, 0.9686], ["O", 0.9217, 0.9573, 0.4893], ["O", 0.5127, 0.7186, 0.5545], ["O", 0.423, 0.8492, 0.6817], ["O", 0.3273, 0.2079, 0.7752], ["O", 0.1971, 0.5824, 0.8711], ["O", 0.4617, 0.9514, 0.7783], ["Sc", 0.0417, 0.6562, 0.9121], ["O", 0.8431, 0.6227, 0.6473], ["Sc", 0.1479, 0.2067, 0.528], ["O", 0.5419, 0.3258, 0.7202], ["O", 0.0717, 0.1496, 0.6459], ["O", 0.6841, 0.487, 0.8888], ["O", 0.8169, 0.0178, 0.5584], ["O", 0.4627, 0.668, 0.9452], ["O", 0.3627, 0.7603, 0.8729], ["Sc", 0.5197, 0.1367, 0.8684], ["O", 0.3236, 0.8641, 0.5749], ["O", 0.1259, 0.3736, 0.513], ["O", 0.963, 0.1553, 0.9412], ["Sc", 0.4091, 0.3559, 0.5212], ["O", 0.8362, 0.7556, 0.7139], ["O", 0.4623, 0.5617, 0.7173], ["O", 0.9813, 0.2345, 0.5594], ["O", 0.8592, 0.8964, 0.8883], ["O", 0.6085, 0.7467, 0.7336], ["O", 0.8353, 0.9317, 0.9655], ["O", 0.6526, 0.5808, 0.4817], ["O", 0.7003, 0.6252, 0.9665], ["Sc", 0.3325, 0.3481, 0.6093], ["O", 0.986, 0.793, 0.9473], ["Sc", 0.8173, 0.1881, 0.5786], ["O", 0.0175, 0.8128, 0.5595], ["O", 0.9281, 0.3504, 0.6515], ["Sc", 0.8001, 0.7727, 0.9337], ["Sc", 0.1658, 0.5558, 0.61], ["Sc", 0.511, 0.1298, 0.5997], ["Mg", 0.7014, 0.4389, 0.5162], ["Sc", 0.5542, 0.4605, 0.6809], ["O", 0.2583, 0.8433, 0.7993], ["O", 0.0162, 0.4614, 0.5877], ["Sc", 0.5836, 0.5386, 0.9351], ["O", 0.795, 0.2643, 0.7098], ["O", 0.7287, 0.1324, 0.4805], ["O", 0.8504, 0.383, 0.4786], ["O", 0.1894, 0.9809, 0.736], ["O", 0.4689, 0.438, 0.6287], ["Sc", 0.6164, 0.0319, 0.7822], ["O", 0.6749, 0.8773, 0.667], ["Sc", 0.0946, 0.4544, 0.8535], ["O", 0.5357, 0.9575, 0.5962], ["O", 0.0632, 0.6832, 0.6301], ["O", 0.3232, 0.4697, 0.5656], ["Sc", 0.8945, 0.7361, 0.6001], ["Mg", 0.5973, 0.1793, 0.5116], ["O", 0.8746, 0.6437, 0.903], ["O", 0.1759, 0.6654, 0.4787], ["O", 0.0657, 0.8062, 0.7062], ["O", 0.562, 0.0759, 0.7219], ["O", 0.5676, 0.3412, 0.4964], ["Mg", 0.696, 0.9382, 0.8762], ["O", 0.5122, 0.3921, 0.9599], ["O", 0.6437, 0.8203, 0.9146], ["Sc", 0.9816, 0.9725, 0.5447], ["O", 0.0379, 0.044, 0.8732], ["Mg", 0.2177, 0.0515, 0.8902], ["O", 0.1922, 0.9231, 0.6363], ["Sc", 0.3932, 0.8947, 0.8315], ["Sc", 0.215, 0.5265, 0.513], ["Sc", 0.8289, 0.427, 0.6961], ["O", 0.3409, 0.1873, 0.8948], ["Sc", 0.9338, 0.6184, 0.7833], ["O", 0.8484, 0.2955, 0.8805], ["Mg", 0.1391, 0.8183, 0.7581], ["O", 0.0789, 0.7839, 0.8697], ["O", 0.5965, 0.5055, 0.5626], ["Sc", 0.634, 0.2055, 0.6949], ["O", 0.3117, 0.233, 0.5], ["O", 0.7381, 0.7961, 0.5827], ["Sc", 0.3826, 0.9219, 0.6286], ["O", 0.8259, 0.3674, 0.9662], ["O", 0.2912, 0.0474, 0.8331], ["O", 0.4522, 0.2722, 0.5719], ["O", 0.1034, 0.669, 0.7881]]}, "structure_after_r2scan": {"lattice_angstrom": [[11.81, 0.0, 0.0], [0.0, 11.81, 0.0], [0.0, 0.0, 33.267]], "sites_fractional": [["In", 0.0042, 0.0187, 0.4404], ["In", 0.2341, 0.2344, 0.4438], ["In", 0.0134, 0.5071, 0.4488], ["In", 0.2589, 0.7384, 0.4451], ["In", 0.4754, 0.9489, 0.4478], ["In", 0.7567, 0.2554, 0.4443], ["In", 0.5025, 0.5023, 0.4494], ["In", 0.7561, 0.6746, 0.4543], ["P", 0.1284, 0.3786, 0.4005], ["P", 0.3774, 0.1125, 0.4055], ["P", 0.1269, 0.8725, 0.4033], ["P", 0.3853, 0.6244, 0.399], ["P", 0.6192, 0.3735, 0.4012], ["P", 0.8741, 0.1328, 0.3962], ["P", 0.6319, 0.8629, 0.4039], ["P", 0.8796, 0.6112, 0.3975], ["In", 0.0041, 0.2552, 0.3546], ["In", 0.2495, 0.9981, 0.3567], ["In", 0.0001, 0.7521, 0.3564], ["In", 0.2538, 0.5025, 0.3557], ["In", 0.4971, 0.245, 0.3573], ["In", 0.7446, 0.9968, 0.357], ["In", 0.5054, 0.7545, 0.3553], ["In", 0.7434, 0.4933, 0.3548], ["P", 0.125, 0.125, 0.3106], ["P", 0.375, 0.375, 0.3106], ["P", 0.125, 0.625, 0.3106], ["P", 0.375, 0.875, 0.3106], ["P", 0.625, 0.125, 0.3106], ["P", 0.875, 0.375, 0.3106], ["P", 0.625, 0.625, 0.3106], ["P", 0.875, 0.875, 0.3106], ["In", 0.0, 0.0, 0.2662], ["In", 0.25, 0.25, 0.2662], ["In", 0.0, 0.5, 0.2662], ["In", 0.25, 0.75, 0.2662], ["In", 0.5, 0.0, 0.2662], ["In", 0.75, 0.25, 0.2662], ["In", 0.5, 0.5, 0.2662], ["In", 0.75, 0.75, 0.2662], ["P", 0.125, 0.375, 0.2219], ["P", 0.375, 0.125, 0.2219], ["P", 0.125, 0.875, 0.2219], ["P", 0.375, 0.625, 0.2219], ["P", 0.625, 0.375, 0.2219], ["P", 0.875, 0.125, 0.2219], ["P", 0.625, 0.875, 0.2219], ["P", 0.875, 0.625, 0.2219], ["In", 0.0, 0.25, 0.1775], ["In", 0.25, 0.0, 0.1775], ["In", 0.0, 0.75, 0.1775], ["In", 0.25, 0.5, 0.1775], ["In", 0.5, 0.25, 0.1775], ["In", 0.75, 0.0, 0.1775], ["In", 0.5, 0.75, 0.1775], ["In", 0.75, 0.5, 0.1775], ["P", 0.125, 0.125, 0.1331], ["P", 0.375, 0.375, 0.1331], ["P", 0.125, 0.625, 0.1331], ["P", 0.375, 0.875, 0.1331], ["P", 0.625, 0.125, 0.1331], ["P", 0.875, 0.375, 0.1331], ["P", 0.625, 0.625, 0.1331], ["P", 0.875, 0.875, 0.1331], ["In", 0.9978, 0.0044, 0.0884], ["In", 0.2469, 0.2505, 0.0846], ["In", 0.0036, 0.4965, 0.0877], ["In", 0.2536, 0.7457, 0.0888], ["In", 0.4962, 0.0028, 0.0868], ["In", 0.7497, 0.2513, 0.0905], ["In", 0.4958, 0.5021, 0.0885], ["In", 0.7457, 0.7567, 0.0884], ["P", 0.1118, 0.3698, 0.036], ["P", 0.3786, 0.131, 0.037], ["P", 0.1384, 0.8856, 0.0457], ["P", 0.3602, 0.6102, 0.0413], ["P", 0.6384, 0.3891, 0.0482], ["P", 0.8689, 0.1294, 0.0442], ["P", 0.6151, 0.8711, 0.0415], ["P", 0.8869, 0.6389, 0.0464], ["In", 0.9499, 0.2736, 0.9933], ["In", 0.2746, 0.975, 0.9945], ["In", 0.0319, 0.7457, 0.0045], ["In", 0.2247, 0.5046, 0.9897], ["In", 0.5276, 0.262, 0.0027], ["In", 0.7242, 0.0213, 0.0021], ["In", 0.492, 0.7298, 0.9986], ["In", 0.7626, 0.5207, 0.0029], ["O", 0.0015, 0.4765, 0.907], ["O", 0.3695, 0.8368, 0.4797], ["O", 0.9146, 0.5859, 0.4941], ["Sc", 0.7299, 0.9569, 0.498], ["O", 0.746, 0.3505, 0.57], ["O", 0.0951, 0.2692, 0.8561], ["O", 0.0961, 0.1454, 0.4685], ["Sc", 0.062, 0.9638, 0.6827], ["O", 0.6444, 0.1578, 0.9724], ["Sc", 0.5579, 0.406, 0.8522], ["O", 0.0845, 0.0478, 0.5483], ["O", 0.6208, 0.1682, 0.5632], ["O", 0.6347, 0.0658, 0.883], ["Sc", 0.5463, 0.8853, 0.7028], ["Sc", 0.9481, 0.8687, 0.8508], ["Sc", 0.1386, 0.6836, 0.8221], ["O", 0.9278, 0.4817, 0.8269], ["O", 0.6597, 0.5156, 0.7125], ["Sc", 0.7413, 0.8022, 0.7788], ["O", 0.7068, 0.7851, 0.4987], ["O", 0.4066, 0.9629, 0.8815], ["Sc", 0.8317, 0.451, 0.9084], ["Sc", 0.8727, 0.1615, 0.6684], ["Sc", 0.151, 0.7688, 0.5953], ["Sc", 0.6607, 0.6673, 0.542], ["Sc", 0.5817, 0.3311, 0.5993], ["O", 0.6313, 0.8852, 0.8153], ["Sc", 0.6871, 0.1929, 0.9144], ["Sc", 0.3803, 0.3371, 0.9109], ["O", 0.1645, 0.3898, 0.6382], ["O", 0.5243, 0.6172, 0.6466], ["O", 0.3928, 0.3105, 0.8393], ["O", 0.1695, 0.9872, 0.9446], ["O", 0.2872, 0.6416, 0.6287], ["Sc", 0.1548, 0.0748, 0.6023], ["O", 0.9043, 0.5081, 0.7238], ["O", 0.169, 0.237, 0.5807], ["Sc", 0.4489, 0.2857, 0.7786], ["Sc", 0.821, 0.8859, 0.6954], ["Sc", 0.0322, 0.3032, 0.614], ["O", 0.534, 0.1537, 0.8058], ["O", 0.8699, 0.8635, 0.633], ["Sc", 0.2623, 0.0332, 0.7701], ["Sc", 0.8113, 0.4596, 0.6118], ["O", 0.264, 0.4514, 0.9318], ["O", 0.9034, 0.8457, 0.7944], ["Sc", 0.5764, 0.5754, 0.7591], ["O", 0.3653, 0.4998, 0.4889], ["Sc", 0.9087, 0.4311, 0.5316], ["Sc", 0.6726, 0.6684, 0.6783], ["O", 0.3215, 0.0794, 0.6185], ["Sc", 0.4426, 0.8193, 0.9155], ["O", 0.5494, 0.2674, 0.8917], ["Sc", 0.7256, 0.9247, 0.6092], ["O", 0.1485, 0.6231, 0.5555], ["Sc", 0.438, 0.8482, 0.5407], ["O", 0.7968, 0.5715, 0.5643], ["O", 0.1193, 0.632, 0.9675], ["O", 0.6715, 0.4069, 0.6462], ["Sc", 0.9904, 0.9817, 0.9417], ["O", 0.9114, 0.027, 0.7002], ["O", 0.6944, 0.9255, 0.7397], ["Sc", 0.393, 0.669, 0.6795], ["Sc", 0.945, 0.6529, 0.6904], ["O", 0.7243, 0.6321, 0.7876], ["Sc", 0.9724, 0.1889, 0.888], ["O", 0.5437, 0.1959, 0.6401], ["Sc", 0.2496, 0.2166, 0.8361], ["O", 0.5441, 0.4344, 0.7943], ["Sc", 0.3128, 0.588, 0.8949], ["Mg", 0.0339, 0.679, 0.517], ["Sc", 0.4322, 0.5654, 0.5939], ["O", 0.7775, 0.0997, 0.625], ["O", 0.4443, 0.4888, 0.8849], ["O", 0.5382, 0.9849, 0.5059], ["O", 0.3982, 0.8688, 0.9715], ["O", 0.9066, 0.9384, 0.4844], ["O", 0.496, 0.697, 0.5566], ["O", 0.3974, 0.8399, 0.6762], ["O", 0.2937, 0.1994, 0.7769], ["O", 0.1965, 0.5445, 0.8508], ["O", 0.4051, 0.9412, 0.7831], ["Sc", 0.0053, 0.6474, 0.92], ["O", 0.8194, 0.6083, 0.6478], ["Sc", 0.0986, 0.2226, 0.5246], ["O", 0.5051, 0.3059, 0.7207], ["O", 0.0384, 0.1336, 0.6418], ["O", 0.6659, 0.4746, 0.8947], ["O", 0.7966, 0.0008, 0.5524], ["O", 0.4257, 0.6539, 0.9397], ["O", 0.3363, 0.7445, 0.8694], ["Sc", 0.4844, 0.1267, 0.8643], ["O", 0.2937, 0.8416, 0.572], ["O", 0.0655, 0.4077, 0.5048], ["O", 0.9865, 0.1612, 0.9468], ["Sc", 0.4108, 0.3618, 0.5244], ["O", 0.8044, 0.7258, 0.7165], ["O", 0.4264, 0.545, 0.7191], ["O", 0.9475, 0.2488, 0.5558], ["O", 0.8114, 0.8378, 0.8797], ["O", 0.5623, 0.7261, 0.7246], ["O", 0.817, 0.9539, 0.9564], ["O", 0.6393, 0.5639, 0.4851], ["O", 0.6298, 0.6174, 0.9792], ["Sc", 0.301, 0.3224, 0.6089], ["O", 0.9725, 0.8055, 0.9489], ["Sc", 0.7895, 0.1754, 0.5705], ["O", 0.9998, 0.7924, 0.5593], ["O", 0.8926, 0.3351, 0.651], ["Sc", 0.7784, 0.788, 0.9343], ["Sc", 0.1423, 0.5362, 0.6102], ["Sc", 0.4825, 0.1086, 0.5954], ["Mg", 0.6639, 0.414, 0.5171], ["Sc", 0.5164, 0.4434, 0.6827], ["O", 0.1852, 0.8362, 0.8027], ["O", 0.9847, 0.4568, 0.5894], ["Sc", 0.5484, 0.5277, 0.9356], ["O", 0.7549, 0.2371, 0.7069], ["O", 0.7098, 0.1141, 0.4769], ["O", 0.8074, 0.3665, 0.4882], ["O", 0.145, 0.9769, 0.7339], ["O", 0.4358, 0.4126, 0.6307], ["Sc", 0.5672, 0.0047, 0.7787], ["O", 0.6649, 0.8534, 0.6624], ["Sc", 0.0639, 0.4383, 0.8549], ["O", 0.4973, 0.9375, 0.5929], ["O", 0.0413, 0.6659, 0.6324], ["O", 0.294, 0.4561, 0.5689], ["Sc", 0.8774, 0.7147, 0.6003], ["Mg", 0.5749, 0.1545, 0.5072], ["O", 0.8399, 0.6212, 0.9319], ["O", 0.1432, 0.6282, 0.4735], ["O", 0.9998, 0.8151, 0.7034], ["O", 0.5212, 0.0493, 0.7203], ["O", 0.5442, 0.3129, 0.4921], ["Mg", 0.6633, 0.9074, 0.8713], ["O", 0.4806, 0.3805, 0.9593], ["O", 0.6099, 0.8149, 0.9181], ["Sc", 0.9571, 0.9479, 0.5411], ["O", 0.9836, 0.0181, 0.8827], ["Mg", 0.2551, 0.0342, 0.8976], ["O", 0.1594, 0.9136, 0.6317], ["Sc", 0.3287, 0.8812, 0.8323], ["Sc", 0.2111, 0.5035, 0.5152], ["Sc", 0.7878, 0.4003, 0.6968], ["O", 0.3231, 0.1818, 0.8959], ["Sc", 0.8905, 0.5743, 0.7802], ["O", 0.8272, 0.2722, 0.8917], ["Mg", 0.0546, 0.8345, 0.7601], ["O", 0.0374, 0.7304, 0.8674], ["O", 0.5406, 0.4623, 0.5591], ["Sc", 0.5927, 0.1837, 0.6958], ["O", 0.263, 0.288, 0.5022], ["O", 0.7284, 0.7798, 0.5802], ["Sc", 0.3455, 0.9118, 0.6251], ["O", 0.8337, 0.3902, 0.9676], ["O", 0.2411, 0.0434, 0.8345], ["O", 0.4214, 0.2536, 0.571], ["O", 0.0403, 0.6609, 0.7752]]}, "definitions": "The barrier for holes is the channel's valence edge less the insulator's, and that for electrons is the insulator's conduction edge less the channel's. By our own rule, the glass's valence edge passes over one filled level for every 20 anions, which in oxides usually puts it 0.2 to 0.7 eV under the highest, and with nitrogen can put it further. Its conduction edge passes over up to as many empty levels that are spread over fewer than ten atoms.", "run_times": ["r²SCAN and HSE06 on the channel's crystal in our DFT code (8 atoms): 28 s on 16 vCPUs (AMD EPYC).", "melt, quench and vibrations of the glass with PET-MAD, 6 runs (108 atoms): 917 to 2,908 s each on 4 vCPUs (AMD EPYC, Intel Xeon).", "r²SCAN relaxation of the glass in our DFT code, 6 runs (108 atoms): 104 to 347 s each on 16 vCPUs (AMD EPYC, Intel Xeon).", "levels of the glass in our DFT code, once with HSE06 and twice with dielectric-dependent PBE0, 6 runs (108 atoms): 238 to 462 s each on 16 vCPUs (AMD EPYC).", "melt and quench of the insulator on the channel with PET-MAD, 10 runs (247 atoms): 612 to 2,354 s each on 16 vCPUs (AMD EPYC, Intel Xeon).", "r²SCAN relaxation of the stack in our DFT code, 10 runs (247 atoms): 289 to 484 s each on 16 vCPUs (AMD EPYC, Intel Xeon)."]}